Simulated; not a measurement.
{"formula": "BaBiSbO6", "space_group": "P-31c", "property": "orbital make-up of the electronic states", "method": {"name": "r²SCAN, with Löwdin's projections of the states", "program": "our DFT code", "known_error": "In our tests on 61 crystals, our DFT code and VASP agreed within 0.05 eV on a centre and 1 point on a share nine times in ten, but another choice of orbitals often changes a share by 10 to 60% of itself, and typically moves a centre by 0.1 eV, or by 0.3 for an early metal's d and 0.7 for a metal's p."}, "notes": ["Our DFT code projects the states on free atoms' orbitals, made orthogonal by Löwdin's method, and our own script averages over energy, so counts and shares are approximate.", "A shell's centre is the mean energy of the middle 80% of its filled states, over all its element's atoms, and its marks are the means around their 10% and 90% points. Its count includes its share of the bonds, so a formally empty shell has one too.", "What a shell has below the lowest energy that is counted, as in the 2s bands of N, O and F, is left out, so its count can be short.", "Energies are from the valence-band top, and states are counted down to −12 eV, or −17 for Ba 5p, Bi 6s and Sb 5s. A shell may have gaps between its marks, so its centre is a mean and needn't be a level. Weight in a distant band can pull a mark far out, and the centre too.", "The shares of the highest filled and the lowest empty state are means over any states that are degenerate with them. Those within 0.3 eV can differ, since a flatter band nearby can outweigh that state.", "The rest of the states lies in shells that aren't named, such as most elements' outer s, or in no orbital, as between the atoms. Most metals' empty p shells aren't projected on, so their neighbours' counts and shares take in part of that weight.", "The empty d shell of Ba is projected on for the shares, and not for the counts.", "The d shell of Ba is wide enough to take in part of the neighbours' states, so its weight in the filled states can be too high.", "These states are calculated without spin–orbit coupling, which would split Ba 5p, Bi 6p and Sb 5p.", "The remaining notes are on the crystal's structure and ground state.", "The gap in r²SCAN is typically 20 to 30% too narrow, by our tests."], "structure": {"cell": {"a": 5.469, "c": 11.574}, "sites": [["Ba", "2b", 0, 0, 0], ["Bi", "2c", "1/3", "2/3", 0.25], ["Sb", "2d", "2/3", "1/3", 0.25], ["O", "12i", 0.0149, 0.39, 0.6507]], "relaxed_in": "r²SCAN", "starting_structure": "a calculated one from the Alexandria database"}, "values": {"filled_shells": {"Ba 5p": {"electrons_per_atom": 5.9, "centre_eV": -9.69, "lower_mark_eV": -9.8, "upper_mark_eV": -8.7}, "Bi 6s": {"electrons_per_atom": 1.0, "centre_eV": -8.36, "lower_mark_eV": -9.3, "upper_mark_eV": -6.7}, "Bi 6p": {"electrons_per_atom": 1.1, "centre_eV": -3.42, "lower_mark_eV": -4.5, "upper_mark_eV": -1.9}, "Sb 5s": {"electrons_per_atom": 0.7, "centre_eV": -7.01, "lower_mark_eV": -9.1, "upper_mark_eV": -6.1}, "Sb 5p": {"electrons_per_atom": 1.0, "centre_eV": -3.68, "lower_mark_eV": -4.5, "upper_mark_eV": -2.4}, "O 2p": {"electrons_per_atom": 5.0, "centre_eV": -1.56, "lower_mark_eV": -4.8, "upper_mark_eV": -0.2}}, "shares_within_0.3_eV_of_the_valence_band_top_percent": {"O 2p": 97, "Ba 5d": 1, "the rest": 3}, "shares_within_0.3_eV_of_the_conduction_band_bottom_percent": {"O 2p": 48, "Bi 6s": 22, "Sb 5s": 4, "the rest": 26}, "shares_of_the_highest_filled_state_percent": {"O 2p": 97, "the rest": 2}, "shares_of_the_lowest_empty_state_percent": {"O 2p": 43, "Bi 6s": 20, "Sb 5s": 4, "the rest": 32}}, "ground_state": {"method": "r²SCAN", "program": "our DFT code", "energy_above_hull_meV_per_atom": 3, "magnetic_order": "none"}, "notes_on_the_results": {"notes": ["The highest energy at which Ba 5p holds most of the states is −9.54 eV, and the next band begins 0.20 eV above that."]}, "run_times": {"this_property": ["Our DFT code, r²SCAN single point with density of states, 2 runs (18 atoms, 108 k-points, 720-point k-mesh for the density of states): 15 to 18 s each on 16 vCPUs (AMD EPYC).", "Of these, the runs added for the analysis of the shells (methods run: r²SCAN) used 4.0 vCPU-minutes.", "Of these, the runs added for the analysis of the band edges (methods run: r²SCAN) used 4.8 vCPU-minutes.", "A calculation may also rest on runs that weren't added for it."]}}